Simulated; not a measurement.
{"formula": "La3Al5O12", "space_group": "Ia-3d", "property": "relaxed structure and formation energy", "method": {"name": "r²SCAN", "program": "dft", "known_error": "On oxides and halides in our tests, it missed measured formation enthalpies by 0.07 eV per atom and volumes by 1% on average. Its competing phases and elements may have used one too. Put on one zero, their energies agreed within 0.13 meV per atom in nine of ten, but about one magnetic run in fifty ended in another state."}, "notes": ["A learned potential took the relaxation's first steps, and DFT finished it. No distortion of lower symmetry was looked for, except any that an order of spins or orbitals brings, so the crystal may be unstable against one.", "The hull is built from a list of measured and predicted phases of these elements, in the same method. Most of those were relaxed by a learned potential and then loosely by DFT, which in a few left the potential's cell as it was.", "A label such as Al1 counts that element's sites, in the structure's order.", "The formation energy is relative to double hcp La, fcc Al and O₂ molecules.", "Our list of phases has no other structure of this formula, so none was compared.", "The relaxed crystal is itself among the listed phases, one from the Materials Project.", "The gap in r²SCAN is typically 20 to 30% too narrow, by our tests."], "values": {"formation_energy_eV_per_atom": -3.47, "energy_above_hull_meV_per_atom": 70, "cohesive_energy_eV_per_atom": 6.66, "band_gap_eV": 4.12, "gap_is_direct": true, "least_direct_gap_eV": 4.12, "density_g_per_cm3": 5.18, "volume_Å3_per_atom": 11.92, "magnetic_order": "none", "dimensions_of_bonding": 3, "is_polar": false, "nearest_neighbours_Å": {"Al–O": 1.79, "La–O": 2.42}, "neighbours": {"La": "8 O (4 at 2.42 and 4 at 2.60 Å)", "Al1": "6 O at 1.95 Å [AlO₆ octahedron]", "Al2": "4 O at 1.79 Å [AlO₄ tetrahedron, angles 102 to 113°]", "O": "2 Al at 1.79 and 1.95 Å (136° apart) and 2 La at 2.42 and 2.60 Å"}, "shortest_distances_of_other_pairs_Å": {"La–Al": 3.1, "Al–Al": 3.47, "La–La": 3.8}, "lowest_mixture_of_other_formulas": [{"formula": "LaAlO3", "space_group": "R-3c", "share_of_atoms": 0.75, "formation_energy_eV_per_atom": -3.617, "structure_is_from": "the Materials Project"}, {"formula": "Al2O3", "space_group": "R-3c", "share_of_atoms": 0.25, "formation_energy_eV_per_atom": -3.308, "structure_is_from": "the Materials Project"}], "energy_above_that_mixture_meV_per_atom": 70}, "structure": {"cell": {"a": 12.4}, "sites": [["La", "24c", 0.125, 0, 0.25], ["Al", "16a", 0, 0, 0], ["Al", "24d", 0.375, 0, 0.25], ["O", "96h", 0.0343, 0.0447, 0.6471]], "relaxed_in": "r²SCAN", "before_relaxation": {"source": "a calculated one from the Materials Project", "space_group": "Ia-3d", "cell": {"a": 12.509}, "sites": [["La", "24c", 0.125, 0, 0.25], ["Al", "16a", 0, 0, 0], ["Al", "24d", 0.375, 0, 0.25], ["O", "96h", 0.0339, 0.0455, 0.6474]]}}, "notes_on_the_results": {"notes": ["Through its 8 O, La shares edges with 4 La and 6 Al, and corners with 4 Al. Through its 6 O, Al1 shares edges with 6 La, and corners with 6 Al (Al–O–Al 136°). Through its 4 O, Al2 shares edges with 2 La, and corners with 4 La and 4 Al (Al–O–Al 136°).", "No moments survive from a start with parallel spins.", "The band gap is direct, at Γ."]}, "run_times": {"relaxation_and_ground_state": ["The learned potential PET-MAD, first guess at the structure, which DFT may not use (80 atoms): 10 s on 4 vCPUs (Intel Xeon).", "r²SCAN single point (80 atoms, 3×3×3 k-mesh, spin-polarised): 4 s on one H100 GPU.", "r²SCAN single point (80 atoms, 4×4×4 k-mesh): 57 s on 4 vCPUs (Intel Xeon Platinum 8488C).", "r²SCAN relaxation (80 atoms, 3×3×3 k-mesh, 4 steps): 12 s on 16 vCPUs (AMD EPYC).", "r²SCAN single point with band energies, 2 runs (80 atoms, 3×3×3 k-mesh): 14 s (bands at 2 k-points) and 23 s (bands at 8 k-points) on 16 vCPUs (AMD EPYC).", "Together these used 18 vCPU-minutes and 4 s of an H100."]}}